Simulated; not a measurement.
{"formula": "PbO2", "space_group": "Pbcn", "property": "point defect", "of": {"defect": "F on O's site"}, "method": {"name": "r²SCAN supercell at one k-point, searched from several starting structures in PBEsol, corrected for its size, and set against HSE06's band edges", "program": "VASP 6.6.1, with our DFT code for the band edges and the permittivity, and pydefect 0.10.1 for the correction", "known_error": "Twenty donors' levels were 0.15 eV from measured ones on average, but the seven deeper than 0.1 eV were 0.4 off and the worst 1.4; formation energies were 0.5 eV off for Schottky and Frenkel pairs, nearly all in halides, and a like calculation of neutral oxygen vacancies was 0.8 eV off; those tests had no host whose gap r²SCAN closes."}, "notes": ["Charges from +1 to −1 were calculated, in a supercell of 48 atoms whose images lie 9.5 Å apart. There, at one mean-value k-point, away from Γ, VASP relaxed ten defect structures with PBEsol, and then, with r²SCAN, the best at each charge that the defect held. A relaxation stops, often at its first step in the second functional, once it is predicted to gain under 4 meV more in the first or 8 meV in the second, and that gain is counted. One that runs out of steps may have up to 50 meV left. The size correction (after Kumagai and Oba) uses a static permittivity of 18 to 23 by axis, from our DFT code's perturbation theory with r²SCAN. That functional gives this crystal next to no gap, so the permittivity is a rough one, from a coarse k-mesh that avoids the points of high symmetry, and with the response to a field in HSE06.", "The values leave out spin–orbit coupling."], "caution": "Some of these results are doubtful; see the notes after them.", "values": {"host_band_gap_eV": 0.2, "stable_charges": [1, 0], "further_charges_may_be_stable": true, "transition_levels": [{"charges": "+1/0", "above_valence_band_eV": null, "below_conduction_band_eV": null}], "formation_energy_with_fermi_level_at_valence_band_top_eV": {"+1": -1.54, "0": null}, "formation_energy_with_fermi_level_in_mid_gap_eV": null, "growth_for_these_energies": {"chemical_potentials_from_elements_at_0_K_eV": {"F": -2.64, "O": -0.25}, "in_equilibrium_with": ["solid PbF₂ from the Materials Project", "solid Pb₃O₄ from the Materials Project"]}}, "structure": {"cell": {"a": 5.044, "b": 5.949, "c": 5.479}, "sites": [["Pb", "4c", 0, 0.179, 0.25], ["O", "8d", 0.2325, 0.0958, 0.5722]], "relaxed_in": "r²SCAN", "starting_structure": "a measured one from the Crystallography Open Database"}, "ground_state": {"method": "r²SCAN", "program": "our DFT code", "energy_above_hull_meV_per_atom": 0, "magnetic_order": "none"}, "notes_on_the_results": {"notes": ["Its formation energy is below zero at every Fermi level, so either the crystal takes up this defect in bulk, or a competing phase that would limit it isn't listed.", "Aligned by the mean electrostatic potential, HSE06's valence-band top lies 0.69 eV below r²SCAN's, and its conduction-band bottom 0.46 eV below r²SCAN's, whose bands overlap by 0.03 eV with the supercell's settings. Since its bands meet or nearly do, r²SCAN's edges needn't be the same states as HSE06's, so whatever rests on them is rough. Unless it is said below, a deep level stays put while those edges move, so its depth changes by that edge's shift.", "The level (+1/0) isn't settled: at a charge of 0, no state was found that holds its electron, but with a calculated band mass of 3.9 free-electron masses that would be bound too tightly for a hydrogen-like model. It isn't known whether the defect can turn negative.", "At a charge of +1, it has 3 Pb at 2.25 to 2.42 Å and 1 O at 2.70 Å, where O had 3 Pb at 2.14 to 2.24 Å and 1 O at 2.73 Å.", "By these energies the crystal can't form from O₂ at 1000 K and 1 bar (−1.10 eV for O), so the growth that needs the least of that gas is taken, whether or not it is the best.", "At a charge of −1 the extra electrons spread widely from each of the search's usual starting structures that settled in PBEsol, whose conduction band lies too low. So four distorted starting structures were relaxed again at a k-point where that band lies 1.03 eV higher. None gave a settled structure with those electrons localised in the gap. A DX centre isn't ruled out.", "These further numbers aren't settled. With a calculated band mass of 3.9 free-electron masses, a hydrogen-like model would bind the electron at a charge of 0 by roughly 0.13 eV, though it doesn't hold for so tight an orbit.", "These numbers aren't settled, and are only for information. With the Fermi level at the valence-band top, the formation energy came out at −1.47 eV or less at a charge of 0. A bound isn't a run's energy, but that of the next charge with a weakly bound carrier added. In mid-gap the formation energy came out at −1.47 eV or less.", "With so narrow a gap in r²SCAN the bands are far from parabolic, so the band mass is rough, and so is a shallow level's depth. Only the nearest neighbours are listed, so longer bonds may be left out.", "Another form of this crystal is 2 meV per atom lower, so this one may be unstable to a distortion that this supercell can't hold.", "The remaining notes are on the crystal's structure and ground state.", "The ground state's bands, in r²SCAN, touch or overlap only slightly, and that functional can close a real gap."]}, "run_times": {"this_property": ["Our DFT code, r²SCAN single point (12 atoms, 54 k-points): 4 s on 4 vCPUs (AMD EPYC 9R45).", "Our DFT code, HSE06 single point with band energies, 3 runs (12 atoms, 108 k-points, bands at 4 k-points): 75 to 94 s each on 16 vCPUs (AMD EPYC), summing to 4.3 min.", "Our DFT code, r²SCAN single point with band energies (12 atoms, 108 k-points, bands at 4 k-points): 5 s on 4 vCPUs (AMD EPYC 9R45).", "Our DFT code, r²SCAN DFPT permittivity and Born charges with their ground state, stopped by an error (12 atoms, 54 k-points): 2.1 min on 16 vCPUs (AMD EPYC).", "Our DFT code, HSE06 DFPT permittivity and Born charges with their ground state (12 atoms, 54 k-points): 6.7 min on 16 vCPUs (Intel Xeon 6975P-C).", "Our DFT code, r²SCAN DFPT Γ-point phonons with their ground state (12 atoms, 54 k-points): 12 min on 16 vCPUs (Intel Xeon).", "pydefect, finite-size charge corrections, 9 runs: 2 to 3 s each on 4 vCPUs (AMD EPYC), summing to 19 s.", "Its runs, timed or not, include those on the perfect crystal, and any on an element, but not those behind its hull of competing phases."]}}